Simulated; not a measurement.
{"formula": "MnFeO3", "space_group": "Ibca", "property": "electric field gradients and quadrupole couplings", "method": {"name": "r²SCAN+U (U = 1.7 eV on Mn and 2.5 eV on Fe)", "program": "dft", "known_error": "In our tests on 74 crystals, none a known magnet or with a U, 83 quadrupole couplings lay typically 10% from the measured ones, but small ones can be far off, and in four salts with nearly degenerate d orbitals Fe's Mössbauer splittings were mostly 1.6 to 3 times too large."}, "notes": ["The gradients are for atoms at rest. Vzz is the tensor's principal value of largest size. A coupling is the size of eQVzz/h, for the isotope's tabulated quadrupole moment Q (Stone, IAEA, INDC(NDS)-0833, 2021). A site's number counts its element's sites in the structure's order.", "The remaining notes are on the crystal's structure and ground state.", "In our tests on oxides, the gap in r²SCAN with a U missed measured ones by 0.5 eV on average, and was about as often too wide as too narrow.", "r²SCAN+U can choose the wrong magnetic order, or give one to a crystal that really has none."], "caution": "Some of these results are doubtful; see the notes after them.", "structure": {"cell": {"a": 9.402, "b": 9.504, "c": 9.44}, "sites": [["Mn", "8c", 0.2166, 0, 0.25], ["Mn", "8d", 0.25, 0.2182, 0], ["Fe", "8a", 0, 0, 0], ["Fe", "8e", 0, 0.25, 0.2892], ["O", "16f", 0.0833, 0.1251, 0.1472], ["O", "16f", 0.1332, 0.1435, 0.4204], ["O", "16f", 0.1425, 0.0936, 0.8641]], "relaxed_in": "r²SCAN+U (U = 1.7 eV on Mn and 2.5 eV on Fe)", "starting_structure": "a calculated one from the Materials Project"}, "values": {"sites": {"Mn1": {"Vzz_1e21_V_per_m2": 2.51, "asymmetry": 0.29, "isotope": "55Mn", "quadrupole_coupling_size_MHz": 20.0, "highest_NQR_line_MHz": 5.91}, "Mn2": {"Vzz_1e21_V_per_m2": -1.82, "asymmetry": 0.94, "Vzz_axis": "at 56° to its shortest bond (to O)", "isotope": "55Mn", "quadrupole_coupling_size_MHz": 14.5, "highest_NQR_line_MHz": 3.87}, "Fe1": {"Vzz_1e21_V_per_m2": 3.78, "asymmetry": 0.61}, "Fe2": {"Vzz_1e21_V_per_m2": 7.37, "asymmetry": 0.57}, "O1": {"Vzz_1e21_V_per_m2": -2.78, "asymmetry": 0.37, "isotope": "17O", "quadrupole_coupling_size_MHz": 1.72, "highest_NQR_line_MHz": 0.504}, "O2": {"Vzz_1e21_V_per_m2": 4.59, "asymmetry": 0.24, "isotope": "17O", "quadrupole_coupling_size_MHz": 2.84, "highest_NQR_line_MHz": 0.844}, "O3": {"Vzz_1e21_V_per_m2": 3.04, "asymmetry": 0.43, "isotope": "17O", "quadrupole_coupling_size_MHz": 1.88, "highest_NQR_line_MHz": 0.546}}}, "ground_state": {"method": "r²SCAN+U", "program": "dft", "energy_above_hull_meV_per_atom": 17, "magnetic_order": "antiferromagnetic", "kind_of_order_is_decided_in_this_method": false}, "notes_on_the_results": {"notes": ["By Löwdin's projections, Mn1's d orbitals hold 5.02 electrons, and dxy + dx²−y² − (dxz + dyz)/2 − dz² is +0.20, with z along the axis of Vzz; Mn2's d orbitals hold 5.04 electrons, and dxy + dx²−y² − (dxz + dyz)/2 − dz² is +0.13, with z along the axis of Vzz. These counts move charge from anions to cations, so they compare only between sites with like neighbours, and to about 0.03 electron. A positive imbalance makes Vzz more positive, but uneven p orbitals, which aren't counted, often outweigh it.", "The gradients are those of the magnetic state, whose order, uneven filling of the orbitals or slight distortion can give a site a gradient or an asymmetry that the structure's symmetry forbids. Where it makes a site's atoms differ, the largest is given. Vzz runs from ±2.02 to 2.51 at Mn1, from +3.50 to +3.78 at Fe1, from −2.78 to −1.90 at O1, from +3.65 to +4.59 at O2 and from +2.87 to +3.04 at O3. An NQR line leaves out the hyperfine field of that order, which would split it.", "Where the asymmetry is near 1, Vzz's sign and axis say little.", "The remaining notes are on the crystal's structure and ground state.", "The magnetic order is undecided, since the lowest states are too close to rank with confidence.", "In rougher runs, whose k-points may differ, another magnetic order lies only 1.1 meV per Mn or Fe atom above the one that is given, and has a gap in r²SCAN+U that is about 0.5 eV narrower.", "In its magnetic order, a distortion shifts atoms by up to 0.03 Å, which is averaged out in the structure that is given.", "The electrons with a U may settle in several states, and this is the lowest that a search found in this cell."]}, "run_times": {"this_property": ["r²SCAN+U single point with electric field gradients (80 atoms, 54 k-points, spin-polarised): 3.5 min on 16 vCPUs (Intel Xeon).", "r²SCAN+U single point (80 atoms, 54 k-points, spin-polarised): 8.6 min on 16 vCPUs (Intel Xeon).", "Together these used 3.2 vCPU-hours."]}}